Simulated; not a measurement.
{"formula": "KAuTe3", "space_group": "C2/c", "property": "effective masses", "method": {"name": "r²SCAN+rVV10 without spin–orbit coupling or phonons, as the bare bands' conductivity masses, averaged over each edge's carriers at 300 K", "program": "The DFT code and BoltzTraP2 26.3.1", "known_error": "In our tests against HSE06 with spin–orbit coupling, r²SCAN's mean masses were 8% off for the electrons of 12 semiconductors and 13% off for the holes of nine, which were mostly too light."}, "notes": ["A carrier's mass is the harmonic mean over directions.", "The distance to the next band is the least at one k-point, among the states within 0.1 eV of the edge.", "Spin–orbit coupling on its heavy atoms can change the masses markedly.", "Coordinates of k are in the reciprocal axes of the conventional cell.", "The remaining notes are on the crystal's structure and ground state.", "Without spin–orbit coupling, a narrow gap in r²SCAN+rVV10 of a compound of Sb, Te, Hg or Tl can be too wide as well as too narrow."], "caution": "Some of these results are doubtful; see the notes after them.", "values": {"electron_mass_mₑ": 0.49, "electron_masses_by_direction_mₑ": {"along [101]": 0.25, "along b": 0.69, "at 8° from [10−1]": 1.7}, "electron_density_of_states_mass_mₑ": 1.9, "effective_density_of_conduction_states_at_300_K_per_cm3": 6.6e+19, "conduction_bottom_at": "near k = (0.37, 0.48, −0.04)", "distance_to_the_next_conduction_band_eV": 0.07, "hole_mass_mₑ": 0.41, "hole_masses_by_direction_mₑ": {"at 3° from [101]": 0.18, "along b": 1.1, "at 12° from [10−1]": 1.4}, "hole_density_of_states_mass_mₑ": 1.0, "effective_density_of_valence_states_at_300_K_per_cm3": 2.5e+19, "valence_top_at": "near k = (0.65, 0, −0.01)", "distance_to_the_next_valence_band_eV": 0.44}, "structure": {"cell": {"a": 7.094, "b": 11.762, "c": 8.221, "beta": 99.48}, "sites": [["K", "4e", 0, 0.1799, 0.25], ["Au", "4e", 0, 0.4558, 0.25], ["Te", "4e", 0, 0.7865, 0.25], ["Te", "8f", 0.2504, 0.4379, 0.0521]], "relaxed_in": "r²SCAN+rVV10", "starting_structure": "a calculated one, made by putting other elements into a structure from the Materials Project or the Crystallography Open Database and relaxing it with the learned potential PET-OMat"}, "ground_state": {"method": "r²SCAN+rVV10", "program": "dft", "energy_above_hull_meV_per_atom": 31, "magnetic_order": "none"}, "notes_on_the_results": {"notes": ["HSE06 puts the conduction bottom at zone-boundary point k = (0, 1, 0), so the electrons' masses may differ from these."]}, "run_times": {"this_property": ["r²SCAN+rVV10 single point with band energies, 6 runs (10 atoms, 63 k-points): from 11 s (bands at 45 k-points) to 57 s (bands at 320 k-points) on 16 vCPUs (Intel Xeon), summing to 3.5 min.", "r²SCAN+rVV10 single point with band energies (10 atoms, 63 k-points, bands at 2 k-points): 17 s on 4 vCPUs (Intel Xeon).", "BoltzTraP2, band interpolation and Boltzmann transport (10 atoms, 4 bands, 589 irreducible k-points): 24 s on 4 vCPUs (AMD EPYC).", "Together these used 58 vCPU-minutes."]}}